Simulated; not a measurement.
{"formula": "ZnSnF4", "space_group": "C2/c", "property": "Mössbauer parameters", "of": {"nucleus": "119Sn"}, "method": {"name": "r²SCAN", "program": "dft", "known_error": "In our tests its isomer shifts missed 27 measured ones by 0.12 mm/s on average, and its splittings were typically a quarter off, and too large for tin(II)."}, "notes": ["The parameters are for atoms at rest. Velocities are for the γ ray of 23.87 keV. The splitting has the sign of eQVzz, for the excited level's tabulated quadrupole moment Q of −132 mb (Stone, IAEA, INDC(NDS)-0833, 2021).", "The isomer shift is against CaSnO₃ or SnO₂, from the density at the nucleus by a straight line that is fitted to the measured shifts of 27 sites. How well it ranks similar crystals hasn't been tested.", "Spin–orbit coupling is left out, which can move the gradients at and beside Sn. In our tests it moved some heavy elements' by next to nothing, and Bi's in Bi₂Se₃ by over half.", "Where the asymmetry is near 1, the signs and Vzz's axis say little.", "The remaining notes are on the crystal's structure and ground state.", "The gap of a halide in r²SCAN is typically 25 to 35% too narrow, by our tests."], "caution": "The crystal's structure or ground state is in some doubt; see the notes after the results.", "structure": {"cell": {"a": 7.709, "b": 11.622, "c": 5.564, "beta": 124.48}, "sites": [["Zn", "4e", 0, 0.0474, 0.25], ["Sn", "4e", 0, 0.3399, 0.25], ["F", "8f", 0.1766, 0.0557, 0.6868], ["F", "8f", 0.1743, 0.1914, 0.2585]], "relaxed_in": "r²SCAN", "starting_structure": "a calculated one from the Alexandria database"}, "values": {"sites": {"Sn": {"isomer_shift_mm_per_s": 4.04, "quadrupole_splitting_mm_per_s": 1.64, "Vzz_1e21_V_per_m2": 17.2, "asymmetry": 0.98}}}, "ground_state": {"method": "r²SCAN", "program": "dft", "energy_above_hull_meV_per_atom": 112, "magnetic_order": "none"}, "notes_on_the_results": {"notes": ["At Sn the asymmetry is so near 1 that the quadrupole splitting and Vzz have no sign.", "By Löwdin's projections, Sn's valence shell holds 1.87 s and 0.96 p electrons, of which the p orbital along the axis of Vzz holds 0.41 electrons, and the two across it 0.27 each on average. These counts move charge from anions to cations, so they compare only between sites with like neighbours, and to about 0.03 electron. In our tests an imbalance of under 0.2 electron followed the gradient poorly. In a few test crystals an s electron was worth about +3.6 mm/s of shift, and a p electron −0.4.", "The remaining notes are on the crystal's structure and ground state.", "Another structure of this formula, one from Alexandria in space group P-1, lies 93 meV per atom below the crystal."]}, "run_times": {"this_property": ["r²SCAN single point with electric field gradients (12 atoms, 192 k-points): 20 s on 4 vCPUs (Intel Xeon).", "r²SCAN single point (12 atoms, 192 k-points): 34 s on 4 vCPUs (Intel Xeon).", "Together these used 3.6 vCPU-minutes."]}}